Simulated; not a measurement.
{"title": "the first reaction of H• near the Ge–Ge back bond of (*Ge)₂(*GeBr)GeBr, on Ge(100)-(2×1), with one Br on each dimer atom", "sort": "an etchant's first reaction at a bond", "process": "chemical etching, by neutral molecules or atoms in a vacuum, with no ions, light or solvent", "equation": "the surface + H(g) → H (on its neighbour Ge42), with the surface's Ge37–Ge42 parted", "notation": "A star marks an atom that is bound to the rest of the solid, a dot a dangling bond, and (g) one molecule or atom in the gas.", "surface": "Ge(100)-(2×1), with one Br on each dimer atom. It was made from the H-ended face, with Br in place of each H.", "molecules": ["H, hydrogen atom"], "method": {"slab": "The slab was cut from the bulk crystal, with 7 atomic layers and an H-capped back. The lowest 2 layers and their H are held. For this record DFT relaxed all but the 32 held atoms of the slab's 80 (Ge₅₆H₁₆Br₈), in a periodic cell of 11.31 by 11.31 Å at 90° (1.28 nm²) that is 27.5 Å high. The cell's sides and the held atoms' places were set beforehand, with our DFT code, another plane-wave PAW code.", "dft": "Plane-wave PAW DFT in VASP 6.6.1, with a cutoff of 500 eV, a 2×2 mesh of k-points shifted from Γ by 0.5 and 0.5 of a step, Gaussian smearing of 0.01 eV and a dipole correction. Each gas is one molecule in a box, at the same cutoff. The PAW datasets are VASP's Br_GW, Ge_GW, Ge_d and H_GW, whose projectors are applied in real space on slabs. Of an element's two, the one with the d shell as valence is for its atoms in the bonds that the search named, those that leave, those bound to N, O or F before the step, and a gas's. Structures were converged on r²SCAN+rVV10's own forces, to 0.045 eV/Å unless a doubt says otherwise, by our optimiser, in which a learned potential only chooses the next point. Each energy is then a single point from a fresh start, with its total moment held at a whole number. Where a closed shell on a slab had orbitals that polarise easily, or a narrow gap, a start with opposed moments was tried too, and a triplet if that won, if the gap was narrow or, in r²SCAN+rVV10, if one atom had filled and empty levels close together. A molecule with a small gap was tried at other total moments. Other methods began from r²SCAN+rVV10's moments, and on a slab kept an open shell's total. The lowest state is given, and that search can miss a lower one. The values in HSE06-D3(BJ), rev-vdW-DF2 and RPBE are such single points on r²SCAN+rVV10's structures, and not those methods' own minima or saddles. RPBE has no dispersion term, so can put a state that dispersion binds, as it does a large adsorbed molecule, far too high. Short launches in RPBE start each run, seed its spins, and print the charges of r²SCAN+rVV10's orbitals, which they then hold still. Their energies and forces, of which VASP can warn, aren't used. HSE06's exact exchange is on VASP's coarser grid (PRECFOCK = Fast), which by an estimate puts about 1% of such cases off by 0.02 to 0.05 eV, or over 10% of a small value.", "search": "Paths were searched with the potential PET-MAD (PET-MAD-S 1.6, learned from r²SCAN without spin), with D3(BJ) added. From 3 choices of reacting atoms it relaxed 80 poses with the bonds half made, tried to climb from 5 of them to saddles, and drove the bonds from 26 other starts, and found 5 paths, repeats included. The choices were of these sorts: at the reacting atom; at its neighbour. 3 of the lowest paths were then tried in DFT. The record gives one that runs downhill from the gas if there is one, and otherwise the lowest, preferring those without side reactions. Each saddle has a negative curvature in DFT, and was followed down on both sides. A lower path, or another reaction altogether, may exist. Any barrier between the gas and the path's start wasn't searched for in DFT. Beside those counts, a second search from 24 new starts, with another learned potential, offered DFT two further paths. The path that is given came from it. Paths that begin after some other reaction were refused.", "clusters": "A value “on a cluster” is the slab's in HSE06-D3(BJ), plus the named method's less HSE06-D3(BJ)'s on H19Ge10, which is cut from each structure around the reacting atoms, with H on its 18 cut bonds. A gas is its own cluster. Those runs are PySCF's, all-electron and scalar-relativistic (X2C), with density fitting and no counterpoise correction. The functionals are in x2c-TZVPPall with added diffuse functions, and the VV10 and rVV10 terms are evaluated on densities that were converged without them. Whatever the cluster leaves out, such as most of a molecule's binding by dispersion, stays the hybrid's. As a test of the cut, the change from r²SCAN+rVV10 to HSE06-D3(BJ) in the reaction energy differs by 0.01 eV between cluster and slab, or 1% of that value. In six steps of deposition, ωB97M-V's values on a cluster lay a mean 0.07 eV (6%) from its values on the whole slab in our DFT code, mostly binding more, and 0.19 eV (25%) for one adsorption.", "zero_point_terms": "They are harmonic, from the vibrations of 6 atoms at and around the reacting bonds, with all the others held. DFT's are from central differences of 0.03 Å, which soften the turning of an X–H, so that a free H₂'s or HF's reads up to about 200i cm⁻¹. "}, "known_errors": ["For five abstractions of H from silanes and germane by H or Br atoms in the gas, whose measured activation energies are 0.03 to 0.22 eV, r²SCAN+rVV10 and HSE06-D3(BJ) gave no barrier, and CCSD(T) on r²SCAN+rVV10's paths was 67% too low, so all missed our mark. The highest step of one atom's removal didn't predict the measured activation energies of eight whole etches of Si and SiO₂, and missed our mark. Three of those, all by halogens or their atoms, had a stage for which no path to a stable product was found, and the other five were off by 0.8 eV on average (about 80%). These checks, and any counts of repeated searches, are from calculations in our DFT code, another code. The quickest 26 of 28 steps that were searched afresh in both codes had the same sort of outcome, though in one a search found only a part of the path. Their r²SCAN+rVV10 barriers and other energies differed by a mean 0.018 eV (under 2%), and by at most 0.05 eV but for two reaction energies (0.13 and 0.28 eV), whose searches probably found different products. The other 2 weren't compared.", "In a random 44 steps with a whole barrier, a harder search from another seed moved that by a mean 0.04 eV (3%), and lowered no highest saddle by over 0.05 eV, but in two it found only a barrier 0.3 or 0.5 eV (5 or 48%) higher. Of eight with a partial or stray path, it lowered one by 1.05 eV (75% of those barriers' mean). Of 11 with no barrier, it gave a saddle in one. ", "Energies are electronic ones, extrapolated to no smearing, with no zero-point, thermal or entropy terms and no spin–orbit coupling. They hold for this slab and coverage, and the slab's size wasn't varied for this case.", "Only this bond was searched, so the etchant may react more easily at another. "], "doubts": ["Semilocal DFT spreads an unpaired electron too widely, which usually lowers a radical's barriers, and can remove them.", "Some of these results are doubtful; see the notes after them."], "reacting_bonds": {"mechanism_searched": "A search for the cleavage of just this bond found no path from the whole etchant and surface. So this one asked only for the radical's binding to either of its atoms, and the equation tells what followed. A further try then did find a path for that cleavage, which has a record of its own.", "how_the_search_began": "at its neighbour", "bonds_to_form": ["Ge42–H81"]}, "outcome": "One saddle was found on the path.", "values": [{"quantity": "barrier", "definition": "The energy of the saddle less that of the path's start.", "eV": {"r²SCAN+rVV10": 0.02, "HSE06-D3(BJ)": 0.05, "rev-vdW-DF2": 0.02, "RPBE": 0.13, "ωB97M-V on a cluster": 0.07}, "agreement": "The slab's 3 methods with dispersion span 0.03 eV.", "zero_point_term_to_add_eV": {"r²SCAN+rVV10": 0.01}}, {"quantity": "saddle's energy from the gas", "definition": "The energy of the saddle less that of the reactants apart. It's negative where the saddle lies below the gas's level.", "eV": {"r²SCAN+rVV10": -0.07, "HSE06-D3(BJ)": 0.02, "rev-vdW-DF2": -0.07, "RPBE": 0.21, "ωB97M-V on a cluster": 0.04}, "agreement": "The slab's 3 methods with dispersion lie on both sides of zero, and span 0.09 eV. RPBE, without dispersion, has the opposite sign to r²SCAN+rVV10. ωB97M-V on a cluster has the opposite sign to r²SCAN+rVV10.", "zero_point_term_to_add_eV": {"r²SCAN+rVV10": 0.04}}, {"quantity": "reverse barrier", "definition": "The energy of the saddle less that of the path's end.", "eV": {"r²SCAN+rVV10": 0.99, "HSE06-D3(BJ)": 0.98, "rev-vdW-DF2": 1.14, "RPBE": 1.12, "ωB97M-V on a cluster": 1.09}, "agreement": "The slab's 3 methods with dispersion span 0.16 eV, or 16% of r²SCAN+rVV10's value.", "zero_point_term_to_add_eV": {"r²SCAN+rVV10": -0.15}}, {"quantity": "largest rise", "definition": "Each method's own largest rise from one state to a later one, between the reactants and the products, among the states that it calculated. In r²SCAN+rVV10 it's from the path's start to the saddle.", "eV": {"r²SCAN+rVV10": 0.02, "HSE06-D3(BJ)": 0.05, "rev-vdW-DF2": 0.02, "RPBE": 0.21, "ωB97M-V on a cluster": 0.07}, "agreement": "The slab's 3 methods with dispersion span 0.03 eV.", "zero_point_term_to_add_eV": {"r²SCAN+rVV10": 0.01}}, {"quantity": "adsorption energy", "definition": "The energy of the path's start less that of the reactants apart. It's negative where the gas binds, before it reacts. Only places near the reacting sites were searched.", "eV": {"r²SCAN+rVV10": -0.1, "HSE06-D3(BJ)": -0.04, "rev-vdW-DF2": -0.1, "RPBE": 0.08, "ωB97M-V on a cluster": -0.03}, "agreement": "The slab's 3 methods with dispersion agree on the sign, and span 0.06 eV. RPBE, without dispersion, has the opposite sign to r²SCAN+rVV10.", "zero_point_term_to_add_eV": {"r²SCAN+rVV10": 0.03}}, {"quantity": "reaction energy", "definition": "The energy of the path's end less that of the reactants apart. It's negative where the step releases energy. The product is the minimum in which this path ends, and may not be the lowest.", "eV": {"r²SCAN+rVV10": -1.06, "HSE06-D3(BJ)": -0.97, "rev-vdW-DF2": -1.22, "RPBE": -0.92, "ωB97M-V on a cluster": -1.05}, "agreement": "The slab's 3 methods with dispersion agree on the sign, and span 0.25 eV, or 24% of r²SCAN+rVV10's value. RPBE, without dispersion, has the same sign as r²SCAN+rVV10.", "zero_point_term_to_add_eV": {"r²SCAN+rVV10": 0.18}}], "rate_constants": {"about": "log₁₀ of rates in s⁻¹ over one saddle at one site, by harmonic transition-state theory. Each takes its method's energies, and r²SCAN+rVV10's quantum vibrations of the atoms that the zero-point terms cover, with those under 50 cm⁻¹ raised to that. The spread is that of the methods with dispersion. It isn't the whole error, since tunnelling, other paths, anharmonic motion and the other atoms' entropy are left out. None is given where a barrier is too low for the theory, or from a molecule that the method binds by under 3kT. They haven't been checked against measurements, and aren't rates of growth or etching.", "tables": [{"of": "From the gas over the saddle. It's for a free site and an ideal gas at 1 Torr, and holds while adsorbed molecules mostly desorb again. None is given where they would mostly fill the site.", "rates": [{"celsius": 25, "log10_per_second": {"r²SCAN+rVV10": null, "HSE06-D3(BJ)": 4.6, "rev-vdW-DF2": null, "RPBE": 1.4, "ωB97M-V on a cluster": 4.2}}, {"celsius": 250, "log10_per_second": {"r²SCAN+rVV10": null, "HSE06-D3(BJ)": 4.9, "rev-vdW-DF2": null, "RPBE": 3.1, "ωB97M-V on a cluster": 4.7}}, {"celsius": 600, "log10_per_second": {"r²SCAN+rVV10": null, "HSE06-D3(BJ)": 5.1, "rev-vdW-DF2": null, "RPBE": 4.0, "ωB97M-V on a cluster": 5.0}}]}, {"of": "Backwards from the path's end over the saddle.", "rates": [{"celsius": 25, "log10_per_second": {"r²SCAN+rVV10": -1.7, "HSE06-D3(BJ)": -1.5, "rev-vdW-DF2": -4.3, "RPBE": -3.9, "ωB97M-V on a cluster": -3.4}, "spread_in_decades": 2.8}, {"celsius": 250, "log10_per_second": {"r²SCAN+rVV10": 4.8, "HSE06-D3(BJ)": 4.8, "rev-vdW-DF2": 3.3, "RPBE": 3.5, "ωB97M-V on a cluster": 3.8}, "spread_in_decades": 1.5}, {"celsius": 600, "log10_per_second": {"r²SCAN+rVV10": 8.3, "HSE06-D3(BJ)": 8.3, "rev-vdW-DF2": 7.4, "RPBE": 7.5, "ωB97M-V on a cluster": 7.7}, "spread_in_decades": 0.9}]}]}, "notes": ["In the potential, 5 of the 5 paths that were found reached the product with no saddle."], "states": {"about": "All of these are r²SCAN+rVV10's, unless a key names another method. An atom's number is its place in the cell, and a bonded neighbour is any atom within about 1.3 times the sum of the covalent radii, which at a saddle can be a mere contact. Energies count from the surface before the step, with any arriving gas far away. An imaginary wavenumber is from DFT's curvature along a direction that the optimiser's model gave, so its size is roughly a lower limit. Stiff vibrations are the harmonic ones above 1300 cm⁻¹, of the atoms around the reacting bonds alone. An atom's moment is that within its Voronoi cell. A slab's gap and edges are those of the whole thin slab at its k-points, surface states and underside included, so they aren't the material's own. Those points omit Γ, so they can overstate even the slab's gap, and serve only to compare states. The dipole is the whole cell's, and is positive where its positive end is on top. Bader's charges are left out where their basins were doubtful, and on a slab with covalent bonds between like atoms, where their signs can mislead. Hirshfeld's are on another scale, and are usually several times smaller. ", "in_order": [{"state": "the surface before the step", "is": "a minimum", "bonded_neighbours_Å": {"Ge42": "Ge50 2.45, Ge49 2.45, Ge37 2.46, Ge34 2.47"}, "hirshfeld_charges_e": {"Ge42": -0.01}, "gap_eV": {"r²SCAN+rVV10": 1.26, "HSE06-D3(BJ)": 1.64}, "band_edges_from_the_vacuum_eV": {"r²SCAN+rVV10": {"highest_filled": -6.04, "lowest_empty": -4.78}, "HSE06-D3(BJ)": {"highest_filled": -6.3, "lowest_empty": -4.66}}, "dipole_e_Å": -0.91}, {"state": "the arriving gas", "is": "an atom of H", "bonded_neighbours_Å": {"H81": "none"}, "hirshfeld_charges_e": {"H81": 0.0}, "moments_muB": {"molecule": 1.0, "H81": 1.0}}, {"state": "the path's start", "is": "a minimum", "energy_eV": -0.1, "lengths_Å": {"Ge42–H81": 5.22}, "bonded_neighbours_Å": {"Ge42": "Ge50 2.45, Ge49 2.45, Ge37 2.46, Ge34 2.47", "H81": "none"}, "hirshfeld_charges_e": {"Ge42": -0.01, "H81": -0.02}, "moments_muB": {"cell": 1.0, "H81": 0.93}, "gap_eV": {"r²SCAN+rVV10": 1.26, "HSE06-D3(BJ)": 1.63}, "dipole_e_Å": -0.92}, {"state": "the saddle", "is": "a saddle", "energy_eV": -0.07, "lengths_Å": {"Ge42–H81": 4.12}, "imaginary_wavenumber_per_cm": 227, "bonded_neighbours_Å": {"Ge42": "Ge50 2.45, Ge49 2.45, Ge37 2.46, Ge34 2.47", "H81": "none"}, "hirshfeld_charges_e": {"Ge42": -0.01, "H81": -0.04}, "moments_muB": {"cell": 1.0, "H81": 0.87}, "gap_eV": {"r²SCAN+rVV10": 1.27, "HSE06-D3(BJ)": 1.64}, "dipole_e_Å": -0.91}, {"state": "the path's end", "is": "a minimum", "energy_eV": -1.06, "lengths_Å": {"Ge42–H81": 1.55}, "stiff_vibrations_per_cm": [1987], "bonded_neighbours_Å": {"Ge42": "H81 1.55, Ge49 2.46, Ge50 2.46, Ge34 2.49", "H81": "Ge42 1.55"}, "hirshfeld_charges_e": {"Ge42": 0.03, "H81": -0.07}, "moments_muB": {"cell": 1.0, "Ge37": 0.5}, "gap_eV": {"r²SCAN+rVV10": 0.57, "HSE06-D3(BJ)": 0.87}, "dipole_e_Å": -0.95, "other_bonds_since_the_reactants": "Ge37–Ge42 parted"}]}, "structures": {"about": "Positions in Å of the reacting groups and the atoms that hold them, with the vacuum along +z. The minima and saddles are r²SCAN+rVV10's. The slab is periodic in its plane, so two bonded atoms may be printed a cell apart.", "the path's start": "Ge34 5.66 8.48 12.72; Ge37 8.49 5.65 12.48; Ge42 7.14 7.00 14.03; Ge49 6.18 5.13 15.29; Ge50 9.01 7.96 15.29; H81 5.69 8.41 18.84", "the saddle": "Ge34 5.66 8.48 12.73; Ge37 8.48 5.66 12.49; Ge42 7.14 7.01 14.05; Ge49 6.19 5.12 15.28; Ge50 9.02 7.96 15.28; H81 5.71 8.43 17.64", "the path's end": "Ge34 5.67 8.47 12.72; Ge37 8.49 5.65 12.48; Ge42 6.74 7.40 14.71; Ge49 6.18 5.10 15.35; Ge50 9.04 7.96 15.36; H81 5.96 8.17 15.82"}, "notes_on_the_results": {"doubts": ["By the path's end, Ge37–Ge42 parted too. The search didn't ask for that, and the energies include it.", "Another proposed path, which might be lower, came to nothing in DFT. It reacted in another way first.", "At the saddle none of the step's own bonds is clearly forming or breaking: each is either well beyond a bond's length or little changed by the unstable mode, in which H81 moves most. So it's either a very loose saddle or that of another motion on the way, such as a group's turning. Values that rest on it are this path's, and a better path may lie lower."]}, "run_times": ["search for the step's paths with the learned potential PET-MAD and D3(BJ), 2 runs (81 atoms): 891 to 2,669 s each on 16 vCPUs (AMD EPYC, Intel Xeon).", "starts for a second search with the learned potential PET-MAD and D3(BJ), 2 runs (81 atoms): 108 to 172 s each on 8 vCPUs (AMD EPYC).", "searches for saddles and their ends with a learned potential, and not DFT, 2 runs (81 atoms): 71 to 102 s each on one shared H100.", "single points on a second search's paths with the learned potential PET-MAD and D3(BJ), 2 runs (81 atoms): 18 to 32 s each on 4 vCPUs (AMD EPYC, Intel Xeon).", "search for the lowest product with the learned potential PET-MAD and D3(BJ) (81 atoms): 93 s on 16 vCPUs (Intel Xeon).", "single points of a molecule or a capped cluster in HSE06-D3(BJ), ωB97M-V, r²SCAN+rVV10, in a triple-zeta basis, in PySCF, 7 runs (25 to 29 atoms): 324 to 1,514 s each on 16 vCPUs (AMD EPYC, Intel Xeon).", "single points of a molecule or a capped cluster in HSE06-D3(BJ), ωB97M-V, r²SCAN+rVV10, in a triple-zeta basis, in PySCF (1 atoms): 7 s on 8 vCPUs (Intel Xeon).", "search for open lines to the bond with the learned potential PET-MAD and D3(BJ) (81 atoms): 106 s on 16 vCPUs (Intel Xeon).", "first guesses at the step's saddles with the learned potential PET-MAD and D3(BJ) (81 atoms): 231 s on 16 vCPUs (AMD EPYC).", "relaxations with a learned potential, and not DFT (81 atoms): 22 s on one shared H100.", "checks of the proposed structures with the learned potential PET-MAD and D3(BJ) (81 atoms): 15 s on 8 vCPUs (Intel Xeon).", "search for an intact product with the learned potential PET-MAD and D3(BJ) (81 atoms): 332 s on 16 vCPUs (AMD EPYC)."]}